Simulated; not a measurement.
{"formula": "FeTaTe3", "space_group": "P2_1/m", "property": "band gap and magnetic moments under pressure", "method": {"name": "r²SCAN+rVV10, from cells of slightly less and more volume with the shape and atoms relaxed, at 0 K", "program": "dft", "known_error": "In our tests of r²SCAN on nine mostly stiff crystals without moments, the gap's dE/d ln V was on average 1.0 eV from the measured one and its dE/dP 7 meV per GPa, though a soft crystal's error per GPa can be many times that, and those tests say nothing of a magnet's slopes."}, "notes": ["Its molecules, chains or layers are only weakly bound to one another, so the modulus, and any slope per GPa, is rough.", "The remaining notes are on the crystal's structure and ground state.", "r²SCAN's large moments can open a gap in a chalcogenide or pnictide of Fe, Co or Ni that is really a metal, as FeSe is, though a real gap may also be over twice as wide.", "r²SCAN+rVV10 can choose the wrong magnetic order, or give one to a crystal that really has none."], "caution": "Some of these results are doubtful; see the notes after them.", "values": {"gap_slope_with_pressure_meV_per_GPa": -40.0, "gap_slope_with_log_volume_eV": 1.0, "least_direct_gap_slope_with_log_volume_eV": 1.18, "log_moment_slope_with_log_volume": 0.47, "hydrostatic_bulk_modulus_GPa": 25.1}, "structure": {"cell": {"a": 7.625, "b": 3.692, "c": 10.415, "beta": 114.09}, "sites": [["Fe", "2e", 0.0342, 0.25, 0.402], ["Ta", "2e", 0.9607, 0.25, 0.8008], ["Te", "2e", 0.2285, 0.25, 0.6783], ["Te", "2e", 0.3239, 0.25, 0.3387], ["Te", "2e", 0.7865, 0.25, 0.0005]], "relaxed_in": "r²SCAN+rVV10", "starting_structure": "a calculated one from the Materials Project"}, "ground_state": {"method": "r²SCAN+rVV10", "program": "dft", "energy_above_hull_meV_per_atom": 0, "band_gap_eV": 0.07, "band_gap_with_spin_orbit_eV": 0.0, "magnetic_order": "antiferromagnetic"}, "notes_on_the_results": {"notes": ["With 1% less and more volume (steps of 0.01 in ln V), and the shape and atoms relaxed, in the same magnetic order, the pressure changes by +0.26 and −0.24 GPa, which is a bulk modulus of 25.1 GPa. Each 1% of volume changes a by 0.57%, b by 0.19% and c by 0.15%, and the angles too.", "The r²SCAN+rVV10 gap changes by −10 meV when squeezed and by +10 meV when stretched, so dE/d ln V is 1.00 eV and dE/dP is −40.0 meV per GPa.", "The least direct gap changes by −11 meV when squeezed and by +12 meV when stretched, so its dE/d ln V is 1.18 eV and its dE/dP is −47.0 meV per GPa.", "The integral of the spin density's size, which is 0.73 μB per atom, changes by −0.49% when squeezed and by +0.45% when stretched, so d ln m/d ln V is 0.47.", "Spin–orbit coupling closes the gap in r²SCAN+rVV10, so these values, which leave it out, may be far off."]}, "run_times": {"this_property": ["r²SCAN+rVV10 relaxation in a fixed cell, 9 runs (10 atoms, 144 k-points, spin-polarised): from 19 s (1 step) to 64 s (4 steps) on 16 vCPUs (AMD EPYC), summing to 6.3 min.", "r²SCAN+rVV10 single point with band energies, 3 runs (10 atoms, 144 k-points, bands at 165 k-points, spin-polarised): 30 to 46 s each on 16 vCPUs (AMD EPYC), summing to 1.9 min.", "Together these used 2.2 vCPU-hours."]}}